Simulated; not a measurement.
{"formula": "LuB12", "space_group": "Fm-3m", "property": "relaxed structure and formation energy", "method": {"name": "r²SCAN", "program": "dft", "known_error": "On alloys and other crystals with few anions or none in our tests, it missed measured formation enthalpies by 0.05 eV per atom and volumes by 1.5% on average. Its competing phases and elements may have used one too. Put on one zero, their energies agreed within 0.13 meV per atom in nine of ten, but about one magnetic run in fifty ended in another state."}, "notes": ["A learned potential took the relaxation's first steps, and DFT finished it. No distortion of lower symmetry was looked for, except any that an order of spins or orbitals brings, so the crystal may be unstable against one.", "The hull is built from a list of measured and predicted phases of these elements, in the same method. Most of those were relaxed by a learned potential and then loosely by DFT, which in a few left the potential's cell as it was.", "The states at the Fermi level are averaged over about 0.1 eV.", "Our list of phases has no other structure of this formula, so none was compared."], "structure": {"cell": {"a": 7.443}, "sites": [["Lu", "4a", 0, 0, 0], ["B", "48i", 0.5, 0.1692, 0.1692]], "relaxed_in": "r²SCAN", "before_relaxation": {"source": "a calculated one from the Materials Project", "space_group": "Fm-3m", "cell": {"a": 7.443}, "sites": [["Lu", "4a", 0, 0, 0], ["B", "48i", 0.5, 0.1692, 0.1692]]}}, "values": {"formation_energy_eV_per_atom": -0.257, "energy_above_hull_meV_per_atom": 0, "cohesive_energy_eV_per_atom": 6.31, "band_gap_eV": 0.0, "states_at_fermi_level_per_eV_per_atom": 0.07, "unenhanced_sommerfeld_coefficient_mJ_per_K2_per_mol_of_atoms": 0.17, "density_g_per_cm3": 4.91, "volume_Å3_per_atom": 7.93, "magnetic_order": "none", "dimensions_of_bonding": 3, "is_polar": false, "nearest_neighbours_Å": {"B–B": 1.7, "Lu–B": 2.77}, "neighbours": {"Lu": "24 B at 2.77 Å", "B": "5 B (1 at 1.70 and 4 at 1.78 Å) and 2 Lu at 2.77 Å"}, "lowest_mixture_of_other_formulas": [{"formula": "B", "share_of_atoms": 0.615}, {"formula": "LuB4", "space_group": "P4/mbm", "share_of_atoms": 0.385, "formation_energy_eV_per_atom": -0.597, "structure_is_from": "the Materials Project"}], "energy_above_that_mixture_meV_per_atom": -28}, "measured": ["The measured plasma energy is 4.9 eV, at 20 K, by infrared reflectivity and ellipsometry, on a single crystal (Teyssier et al., arXiv:0806.3850, 2008).", "The measured superconducting critical temperature is 0.42 K (quoted by Ponosov et al., arXiv:1608.02379, 2016).", "Measured: Sommerfeld coefficient 0.323 mJ/(K²·mol of atoms) (specific heat).", "Measured: density 4.867 g/cm³ (UB12 type).", "Measured: density 4.868 g/cm³ (UB12 type, powder, X-ray density)."], "notes_on_the_results": {"notes": ["The formation energy is relative to hcp Lu (ferromagnetic in r²SCAN, unlike the real metal; the moments lower it by about 25 meV per atom) and α-rhombohedral B.", "The relaxed crystal is itself among the listed phases, one from the Materials Project, and the Materials Project or the COD lists a sample in its space group.", "No moments survive from a start with parallel spins."]}, "run_times": {"relaxation_and_ground_state": ["r²SCAN single point, 4 runs (13 atoms): from 5 s (7×7×7 k-mesh, spin-polarised, light settings) to 7 s (1,024 k-points) on 4 vCPUs (AMD EPYC), summing to 24 s.", "r²SCAN relaxation (13 atoms, 7×7×7 k-mesh, 5 steps): 9 s on 4 vCPUs (AMD EPYC).", "r²SCAN single point with band energies (13 atoms, 432 k-points, bands at 83 k-points): 11 s on 4 vCPUs (AMD EPYC).", "Together these used 2.9 vCPU-minutes."]}}